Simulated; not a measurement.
{"formula": "Pd7ZnSb2As2", "space_group": "I4/mmm", "property": "electric field gradients and quadrupole couplings", "method": {"name": "r²SCAN", "program": "dft", "known_error": "In our tests on 74 crystals, 83 quadrupole couplings of various elements lay typically 10% from the measured ones, and within 25% four times in five, though small ones can be far off."}, "notes": ["The gradients are for atoms at rest. Vzz is the tensor's principal value of largest size. A coupling is the size of eQVzz/h, for the isotope's tabulated quadrupole moment Q (Stone, IAEA, INDC(NDS)-0833, 2021). A site's number counts its element's sites in the structure's order.", "Spin–orbit coupling is left out, which can move the gradients at and beside Sb. In our tests it moved some heavy elements' by next to nothing, and Bi's in Bi₂Se₃ by over half."], "caution": "Some of these results are doubtful; see the notes after them.", "values": {"sites": {"Pd1": {"Vzz_1e21_V_per_m2": null}, "Pd2": {"Vzz_1e21_V_per_m2": null}, "Pd3": {"Vzz_1e21_V_per_m2": null}, "Zn": {"Vzz_1e21_V_per_m2": 0.37, "asymmetry": 0.0, "isotope": "67Zn", "quadrupole_coupling_size_MHz": 1.11, "highest_NQR_line_MHz": 0.332}, "Sb": {"Vzz_1e21_V_per_m2": -6.86, "asymmetry": 0.0, "isotope": "121Sb", "quadrupole_coupling_size_MHz": 90.0, "highest_NQR_line_MHz": 27.0}, "As": {"Vzz_1e21_V_per_m2": -10.6, "asymmetry": 0.0, "Vzz_axis": "along c (towards a neighbouring Pd)", "isotope": "75As", "quadrupole_coupling_size_MHz": 79.8, "highest_NQR_line_MHz": 39.9}}}, "structure": {"cell": {"a": 3.874, "c": 30.053}, "sites": [["Pd", "2a", 0, 0, 0], ["Pd", "4e", 0, 0, 0.1976], ["Pd", "8g", 0, 0.5, 0.0661], ["Zn", "2b", 0, 0, 0.5], ["Sb", "4e", 0, 0, 0.2869], ["As", "4e", 0, 0, 0.1154]], "relaxed_in": "r²SCAN", "starting_structure": "a calculated one from the Alexandria database"}, "ground_state": {"method": "r²SCAN", "program": "dft", "energy_above_hull_meV_per_atom": 99, "magnetic_order": "none"}, "notes_on_the_results": {"notes": ["In 10²¹ V/m², Vzz comes out as −4.11 (asymmetry 0.00) at Pd1, −8.21 (asymmetry 0.00) at Pd2 and +3.66 (asymmetry 0.19) at Pd3. That isn't given as a value, since it's what is left of large parts that cancel, on which our codes have disagreed.", "By Löwdin's projections, As's p orbital along the axis of Vzz holds 1.25 electrons, and the two across it 1.09 each on average. These counts move charge from anions to cations, so they compare only between sites with like neighbours, and to about 0.03 electron. In our tests an imbalance of under 0.2 electron followed the gradient poorly.", "At Zn and Sb, a coarser mesh of k-points may change the gradient by up to a quarter, or by 0.04 × 10²¹ V/m² where it is small."]}, "run_times": {"this_property": ["r²SCAN single point with electric field gradients (12 atoms, 1,152 k-points): 26 s on 16 vCPUs (Intel Xeon).", "r²SCAN single point with electric field gradients (12 atoms, 400 k-points): 26 s on 4 vCPUs (Intel Xeon).", "r²SCAN single point (12 atoms, 400 k-points): 48 s on 4 vCPUs (Intel Xeon).", "Together these used 12 vCPU-minutes."]}}